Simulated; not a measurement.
{"formula": "Gd3CuO6", "space_group": "P-1", "property": "refractive index and optical absorption", "method": {"name": "r²SCAN by independent particles, moved to HSE06's gap, without excitons, local fields, phonons or spin–orbit coupling", "program": "dft", "known_error": "We have no test on magnets, and in our tests on 54 other crystals with direct gaps over 1.2 eV, it missed the refractive index measured below the gap by 3% on average."}, "notes": ["In a magnet one shift for all transitions is crude, and those within an ion's own shell, which colour many such crystals, are missing. r²SCAN misplaces the f levels of Gd, so the transitions from or to them are unreliable.", "The onsets share the error of HSE06's gap. In our one test on a compound with trivalent Cu, Ag or Au, the mixed-valent AgO, HSE06's gap was a few tenths of an eV narrower than the measured one, though it often overstates other metals' gaps between d levels.", "The remaining notes are on the crystal's structure and ground state.", "r²SCAN can choose the wrong magnetic order, or give one to a crystal that really has none."], "caution": "Some of these results are doubtful; see the notes after them.", "structure": {"cell": {"a": 3.682, "b": 5.452, "c": 6.824, "alpha": 91.61, "beta": 102.54, "gamma": 91.09}, "sites": [["Gd", "1a", 0, 0, 0], ["Gd", "2i", 0.3907, 0.4715, 0.728], ["Cu", "1b", 0, 0, 0.5], ["O", "2i", 0.1238, 0.796, 0.308], ["O", "2i", 0.1424, 0.2783, 0.3778], ["O", "2i", 0.4861, 0.7436, 0.9848]], "relaxed_in": "r²SCAN", "starting_structure": "a calculated one, made by putting other elements into a structure from the Materials Project or the Crystallography Open Database and relaxing it with the learned potential PET-OMat"}, "values": {"refractive_index_at_long_wavelengths": 2.24, "electronic_permittivity": 5.03, "refractive_index_at_589_nm": 2.43, "refractive_index_at_589_nm_by_polarisation": {"at 39° from a": 2.08, "at 32° from c": 2.49, "at 20° from b": 2.67}, "birefringence_at_long_wavelengths": 0.393, "birefringence_at_589_nm": 0.586, "abbe_number": null, "onset_of_direct_absorption_at_1_per_μm_eV": 2.59, "onset_above_band_gap_eV": 0.42, "onset_of_direct_absorption_at_10_per_μm_eV": 2.83, "direct_absorption_at_589_nm_per_μm": 0, "efficiency_of_an_ideal_solar_cell_0.5_μm_thick_by_direct_absorption_percent": 9.0}, "ground_state": {"method": "r²SCAN", "program": "dft", "energy_above_hull_meV_per_atom": 14, "magnetic_order": "antiferromagnetic"}, "notes_on_the_results": {"notes": ["Every transition is moved up by 1.25 eV, which makes the least direct gap 2.50 eV, as in HSE06. The band gap in HSE06 is 2.17 eV, and without phonons nothing is absorbed between the two.", "The transition across r²SCAN's least direct gap is forbidden or nearly so: its Kane energy 2|p|²/m is under 0.01 eV. No transition at that point up to 3.0 eV higher has a mean Kane energy of 1 eV.", "Some polarisation reaches 1 per μm at 2.57 eV, and at 2.65 eV all of them do, a spread of 0.08 eV.", "Up to 10 eV, the mean ε₂, smoothed, has peaks of 4.1 at 3.5 eV and 3.2 at 6.0 eV.", "The mean index rises by 0.3034 from 656 to 486 nm, for an Abbe number of 4.7, which doesn't count, since the crystal absorbs at or near those wavelengths.", "Sunlight (AM1.5G) offers 11.1 mA/cm² above the band gap of 2.17 eV, of which a film 500 nm thick on a mirror, with no reflection at its front, absorbs 5.3. With only the radiative loss of a perfect absorber with that gap, a film's efficiency would be 9.0%. That counts only direct absorption. With so indirect a gap a real film also absorbs with a phonon's help, as silicon does, and could be far more efficient.", "In hindsight, the test on AgO probably shows no error of HSE06's.", "The remaining notes are on the crystal's structure and ground state.", "At its size, the gap in r²SCAN is typically 20 to 40% too narrow, by our tests, and can be under half the real one."]}, "run_times": {"this_property": ["HSE06 single point with band energies (20 atoms, 36 k-points, bands at 3 k-points, spin-polarised): 7.1 min on 16 vCPUs (Intel Xeon).", "r²SCAN single point with independent-particle optics, 2 runs (20 atoms, 150 k-points, spin-polarised): 46 s (1 k-point for the optics, 98 empty bands) and 44 min (131 empty bands) on 16 vCPUs (AMD EPYC).", "Together these used 14 vCPU-hours."]}}